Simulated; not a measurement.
{"formula": "SrBiO3", "space_group": "P2_1/c", "property": "quasiparticle band gap", "method": {"name": "G₀W₀ from r²SCAN, without phonons or spin–orbit coupling, but for the values that name the coupling", "program": "dft", "known_error": "In our tests on nine simple compounds of Tl, Pb or Bi, G₀W₀ from r²SCAN was 0.3 eV too wide on average with spin–orbit coupling."}, "notes": ["For the gap with spin–orbit coupling, each band edge is moved as the coupling moves it in r²SCAN.", "The DFT code gives the quasiparticle levels, and our own scripts extrapolate them in plane waves and k-points and interpolate them onto a denser mesh of k-points.", "Coordinates of k are in the reciprocal axes of the conventional cell."], "caution": "The crystal's structure or ground state is in some doubt; see the notes after the results.", "values": {"band_gap_eV": 1.3, "gap_type": "indirect", "valence_top_at": "zone-boundary point k = (0.5, 0.5, 0)", "conduction_bottom_at": "zone-boundary point k = (0.5, 0, 0)", "least_direct_gap_eV": 2.12, "least_direct_gap_at": "zone-boundary point k = (0.5, 0, 0)", "numerical_error_eV": 0.09, "quasiparticle_weight_at_valence_top": 0.73, "quasiparticle_weight_at_conduction_bottom": 0.76, "gap_between_the_same_states_in_r²SCAN_eV": 0.72, "gap_between_the_same_states_with_bare_exchange_eV": 5.8, "band_gap_with_spin_orbit_eV": 1.2, "valence_top_with_spin_orbit_at": "zone-boundary point k = (0.5, 0.5, −0.5)", "least_direct_gap_with_spin_orbit_eV": 2.03}, "structure": {"cell": {"a": 5.947, "b": 6.128, "c": 10.363, "beta": 124.94}, "sites": [["Sr", "4e", 0.2366, 0.0502, 0.7507], ["Bi", "2a", 0, 0, 0], ["Bi", "2d", 0.5, 0, 0.5], ["O", "4e", 0.1298, 0.2154, 0.4413], ["O", "4e", 0.2345, 0.6932, 0.4476], ["O", "4e", 0.3419, 0.0417, 0.2376]], "relaxed_in": "r²SCAN", "starting_structure": "a measured one from the Crystallography Open Database"}, "ground_state": {"method": "r²SCAN", "program": "dft", "energy_above_hull_meV_per_atom": 0, "band_gap_eV": 0.72, "band_gap_with_spin_orbit_eV": 0.62, "magnetic_order": "none"}, "notes_on_the_results": {"notes": ["On 64 k-points, with the screening and the empty bands cut off at 100 eV, G₀W₀'s gap is an unconverged 1.26 eV. Extrapolating the mesh, from 18 and 64 points, changes that by −0.01 eV. Extrapolating the basis, by runs with harder PAW files and cutoffs of up to 260 eV on a coarser mesh, and by a remainder that is fitted to higher cutoffs in small cells, changes it by +0.06 eV. The numerical error is about ±0.09 eV, mostly from carrying the basis's effect from the coarser mesh to the edge states.", "The remaining notes are on the crystal's structure and ground state.", "Learned potentials relaxed some other structures of this formula and put them higher, and DFT didn't calculate them, so one may still be lower."]}, "run_times": {"this_property": ["G₀W₀@r²SCAN quasiparticle energies with their ground state, 4 runs (20 atoms): from 13 s (2 k-points, 789 bands, 100 eV screening cutoff) to 47 s (2 k-points, 1,592 bands, 165 eV screening cutoff) on 4 vCPUs (AMD EPYC), summing to 2.1 min.", "G₀W₀@r²SCAN quasiparticle energies with their ground state, 2 runs (20 atoms): 14 s (18 k-points, 789 bands, 100 eV screening cutoff) and 35 s (2 k-points, 3,050 bands, 260 eV screening cutoff) on 16 vCPUs (AMD EPYC).", "G₀W₀@r²SCAN quasiparticle energies with their ground state (20 atoms, 64 k-points, 789 bands, 100 eV screening cutoff): 83 s on 60 vCPUs (Intel Xeon).", "r²SCAN single point with band energies, 2 runs (20 atoms, 72 k-points): 14 s (bands at 1 k-point) and 17 s (bands at 7 k-points) on 4 vCPUs (AMD EPYC).", "r²SCAN single point with band energies (20 atoms, 72 k-points, bands at 17 k-points): 11 s on 16 vCPUs (AMD EPYC).", "r²SCAN+SOC single point with band energies (20 atoms, 60 k-points, with a search for the band edges over many further k-points): 54 s on 16 vCPUs (AMD EPYC).", "Together these used 2.1 vCPU-hours."]}}